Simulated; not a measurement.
{"formula": "Sr3In2As4", "space_group": "Pnnm", "property": "band gap under pressure", "method": {"name": "r²SCAN+rVV10, from cells of slightly less and more volume with the shape and atoms relaxed, at 0 K", "program": "dft", "known_error": "In our tests of r²SCAN on nine mostly stiff crystals without moments, the gap's dE/d ln V was on average 1.0 eV from the measured one and its dE/dP 7 meV per GPa, though a soft crystal's error per GPa can be many times that."}, "caution": "The crystal's structure or ground state is in some doubt; see the notes after the results.", "structure": {"cell": {"a": 6.951, "b": 16.661, "c": 4.433}, "sites": [["Sr", "2a", 0, 0, 0], ["Sr", "4g", 0.2914, 0.1982, 0], ["In", "4g", 0.1363, 0.4144, 0], ["As", "4g", 0.2384, 0.8327, 0], ["As", "4g", 0.2431, 0.569, 0]], "relaxed_in": "r²SCAN+rVV10", "starting_structure": "a calculated one from the Alexandria database"}, "values": {"gap_slope_with_pressure_meV_per_GPa": 32.1, "gap_slope_with_log_volume_eV": -1.37, "least_direct_gap_slope_with_log_volume_eV": -1.37, "hydrostatic_bulk_modulus_GPa": 42.6}, "ground_state": {"method": "r²SCAN+rVV10", "program": "dft", "energy_above_hull_meV_per_atom": 0, "band_gap_eV": 0.54, "magnetic_order": "none"}, "notes_on_the_results": {"notes": ["With 2% less and more volume (steps of 0.02 in ln V), and the shape and atoms relaxed, the pressure changes by +0.90 and −0.80 GPa, which is a bulk modulus of 42.6 GPa. Each 1% of volume changes a by 0.61%, b by 0.22% and c by 0.17%.", "The r²SCAN+rVV10 gap changes by +27 meV when squeezed and by −28 meV when stretched, so dE/d ln V is −1.37 eV and dE/dP is 32.1 meV per GPa.", "The gap stays direct, so the least direct gap has nearly the same slope.", "The remaining notes are on the crystal's structure and ground state.", "Learned potentials relaxed some other structures of this formula and put them higher, and DFT didn't calculate them, so one may still be lower.", "At its size, the gap in r²SCAN+rVV10 is typically 20 to 40% too narrow, by our tests, and can be under half the real one."]}, "run_times": {"this_property": ["r²SCAN+rVV10 relaxation in a fixed cell, 8 runs (18 atoms, 84 k-points): from 14 s to 48 s (both of those: 3 steps) on 16 vCPUs, summing to 4.0 min.", "r²SCAN+rVV10 single point with band energies, 3 runs (18 atoms, 48 k-points): from 19 s (bands at 29 k-points) to 24 s (bands at 34 k-points) on 16 vCPUs (Intel Xeon), summing to 66 s.", "Together these used 81 vCPU-minutes."]}}